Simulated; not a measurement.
{"material": "TiSi on Ga₂AsP(001)", "family": "semiconductors under one contact", "design": {"semiconductor": "Ga2AsP", "face": "(001)", "contact": "TiSi"}, "name": "TiSi on Ga₂AsP(001)", "semiconductor": "Ga2AsP", "semiconductor_face": "(001)", "contact": "TiSi", "contact_structure": "FeB type", "contact_space_group": "Pnma", "spin": "none, so any magnetic order is left out", "terminating_element": null, "segregated_element": null, "method": "Periodic cells of alternating semiconductor and contact, each with two interfaces and its own orientation of the contact, which takes the strain. The learned potential PET-MAD chose each cell's endings and arrangement. Our DFT code then relaxed all but the semiconductor's middle in r²SCAN (PAW, 480 eV). A barrier joins r²SCAN's Fermi level to the bulk's HSE06 band edges through the electrostatic potential in that middle, with spin–orbit coupling in the valence edge. It and the interface energy are means of the cell's two interfaces. The interface energy is against the bulk semiconductor and the strained contact, whose strain energy is the learned potential's, at the chemical potentials given, which are in the middle of any range that is left free, and against the pure element for any added atoms. That with no reservoir has each cell at the potentials that favour it least, of those that the two crystals allow with the difference between the two mixed elements held as given. A relaxation has settled once its forces are under 0.12 eV/Å and the next step promises under 0.03 eV, or once they are under 0.35 eV/Å and two steps have gained under 0.03 eV.", "check_against_measurements": {"summary": "The calculated electron barriers were compared with 84 published values, for cleanly laid metals and a few silicides on 16 semiconductors, and their difference between two semiconductors under one contact was 0.42 eV off (root mean square), or 0.38 eV without two partly finished cases. Diamond, SiC, GaN and ZnO were then set aside, as their barriers had been 0.6 to 1.2 eV off in separate checks of changing the contact, and on the other eleven it was 0.30 eV off, against 0.58 eV for predicting none, with barriers that were 0.16 eV too low on average, and nearly 0.4 eV on ZnS, ZnTe and CdTe. The difference between two contacts on one III–V crystal was worse than predicting none, and so was that between two nitrides or other such compounds on Si or Ge. On Ge, counting a later comparison, six of the seven contacts that were calculated under 0.35 eV measure 0.49 to 0.60. The ordered alloys, InAs, GaSb, AlSb, AlP, BP, BAs, BeTe, CdSe, the polar faces of CdS, compound contacts on any of these but Si and Ge, hole barriers, interface energies and the effect of changing the face are unchecked.", "properties": {"electron barrier": {"bar": "missed, with an error in a change of 0.42 eV, against a bar of 0.40 and 1.50 for predicting no change, once two partly finished cases are counted", "least_change_taken_as_resolved": "0.45 eV"}}, "failed": {"a barrier's change between two contacts on one III–V crystal": "an error in a change of 0.22 eV, against a bar of 0.40 and 0.17 for predicting no change", "a barrier's change between two nitrides or other such compounds on Si or Ge": "an error in a change of 0.36 eV, against a bar of 0.40 and 0.26 for predicting no change"}}, "notes": ["arsenic's chemical potential is against its layers as r²SCAN relaxed them, which lie much further apart than in grey arsenic", "every interface is clean and at 0 K; the search lets the outer 3 to 4 Å of each crystal mix, which for a reactive metal can take up most or all of the contact, as that may be only 11 Å thick", "the search is short and can miss the lowest arrangement, and the barriers have no image lowering or band bending", "the k-mesh is shifted to leave out the zone's centre, so states at a band's very edge aren't sampled; a negative barrier means that the Fermi level lies in the band, and its size is rough", "VASP supplied the band edges' small steps from the k-mesh to the true extrema, and the spin–orbit shift", "the two mixed elements' chemical potentials differ as the energies of formation of GaAs and GaP do, or as nearly as the contact allows", "Ga₂AsP is an ordered crystal, which stands for the alloy with equal parts"], "caution": "Some of these results are doubtful; see the notes after them.", "electron_barrier_eV": 0.94, "hole_barrier_eV": 0.87, "hse06_band_gap_eV": 1.81, "interface_energy_J_per_m2": 0.75, "interface_energy_with_no_reservoir_J_per_m2": 1.81, "values_are": "means over the cells", "cells_without_a_result": 0, "barrier_standard_error_eV": 0.08, "barrier_standard_error_is": "from these cells' scatter", "chemical_potentials_against_the_elements_eV": {"Ga": -0.44, "As": -0.44, "P": -0.59, "Ti": -0.8, "Si": -0.8}, "cells": [{"contact_face": "(011)", "contact_strains_percent": [0.7, -4.5], "area_angstrom2": 77.2, "formula": "As25Ga45P26Si32Ti41", "electron_barrier_eV": 0.84, "hole_barrier_eV": 0.97, "interface_energy_J_per_m2": 0.69, "k_mesh": [4, 4, 1], "largest_force_eV_per_angstrom": 0.054, "relaxation_settled": true, "thickest_mixed_layer_angstrom": 0.4, "contact_atoms": 73, "contact_atoms_over_3.6_angstrom_from_the_semiconductors": 50, "structure_from_the_learned_potential": {"lattice_angstrom": [[-7.861, 3.931, 0.0], [-3.93, -7.861, 0.0], [0.395, 2.366, 40.457]], "species": ["Ti", "Ti", "Ti", "Ti", "Si", "Si", "Si", "Si", "Si", "Si", "Si", "Si", "Ti", "Ti", "Ti", "Ti", "Ti", "Ti", "Ti", "Ti", "P", "P", "P", "P", "Ti", "P", "Ga", "Ga", "Ga", "Ga", "Ga", "As", "As", "As", "As", "As", "Ga", "Ga", "Ga", "Ga", "Ga", "P", "P", "P", "P", "P", "Ga", "Ga", "Ga", "Ga", "Ga", "As", "As", "As", "As", "As", "Ga", "Ga", "Ga", "Ga", "Ga", "P", "P", "P", "P", "P", "Ga", "Ga", "Ga", "Ga", "Ga", "As", "As", "As", "As", "As", "Ga", "Ga", "Ga", "Ga", "Ga", "P", "P", "P", "P", "P", "Ga", "Ga", "Ga", "Ga", "Ga", "As", "As", "As", "As", "As", "Ga", "Ga", "Ga", "Ga", "Ga", "P", "P", "P", "P", "P", "Ga", "Ga", "Ga", "Ga", "Ga", "As", "As", "As", "As", "As", "P", "Ti", "Ti", "Ti", "Ti", "Ti", "Ti", "Ti", "Ti", "Si", "Si", "Si", "Si", "Si", "Si", "Si", "Si", "Ti", "Ti", "Ti", "Ti", "Ti", "Ti", "Ti", "Ti", "Si", "Si", "Si", "Si", "Si", "Si", "Si", "Si", "Ti", "Ti", "Ti", "Ti", "Ti", "Ti", "Ti", "Ti", "Si", "Si", "Si", "Si", "Si", "Si", "Si", "Si", "Ti", "Ti", "Ti", "Ti"], "cartesian_positions_angstrom": [[-3.686, -5.917, -16.806], [-5.648, -0.028, -16.794], [-8.231, -1.867, -16.801], [-2.362, 0.059, -16.781], [-2.178, -3.992, -16.057], [-5.922, -2.621, -16.045], [-7.866, 3.29, -16.031], [-4.114, 1.911, -16.01], [-9.864, -3.327, -15.478], [-4.047, -1.396, -15.334], [-7.78, 0.274, -15.254], [-5.785, -5.734, -15.233], [-1.75, -1.939, -14.588], [-7.574, -3.937, -14.516], [-6.146, 2.115, -14.51], [-4.284, -3.828, -14.442], [-9.345, -1.382, -14.008], [-6.277, -1.238, -13.986], [-3.543, 0.565, -13.957], [-4.127, -7.155, -13.944], [-9.708, -3.671, -12.85], [-2.482, -3.584, -12.733], [-5.588, 0.655, -12.59], [-6.1, -3.326, -12.524], [-8.052, 1.203, -12.537], [-1.786, -0.484, -12.512], [-7.674, -1.363, -11.796], [-4.182, -3.821, -11.179], [-7.994, -4.09, -11.139], [-3.792, -0.024, -11.142], [-11.582, -3.948, -11.13], [-7.814, 1.776, -9.916], [-3.971, -5.847, -9.811], [-3.97, -1.942, -9.706], [-3.863, 1.887, -9.693], [-7.892, -2.166, -9.586], [-1.892, -1.951, -8.394], [-5.926, 1.933, -8.364], [-9.91, -1.921, -8.292], [-5.857, -5.89, -8.254], [-5.889, -1.952, -8.238], [-9.85, -3.941, -6.999], [-1.965, -3.892, -6.977], [-5.88, -3.931, -6.932], [-5.907, 0.019, -6.947], [-1.948, -0.02, -6.974], [-7.861, -3.931, -5.61], [-7.861, 0.0, -5.61], [-3.93, -3.931, -5.61], [-3.93, 0.0, -5.61], [0.0, 0.0, -5.61], [-7.861, -1.965, -4.171], [-7.861, 1.965, -4.171], [-3.93, -1.965, -4.171], [-3.93, 1.965, -4.171], [-3.93, -5.896, -4.171], [-9.826, -1.965, -2.731], [-1.965, -1.965, -2.731], [-5.896, -1.965, -2.731], [-5.896, 1.965, -2.731], [-5.896, -5.896, -2.731], [-9.826, -3.931, -1.39], [-1.965, -3.931, -1.39], [-5.896, -3.931, -1.39], [-5.896, 0.0, -1.39], [-1.965, 0.0, -1.39], [-7.861, -3.931, -0.048], [-7.861, 0.0, -0.048], [-3.93, -3.931, -0.048], [-3.93, 0.0, -0.048], [0.0, 0.0, -0.048], [-7.861, -1.965, 1.39], [-7.861, 1.965, 1.39], [-3.93, -1.965, 1.39], [-3.93, 1.965, 1.39], [-3.93, -5.896, 1.39], [-9.826, -1.965, 2.83], [-1.965, -1.965, 2.83], [-5.896, -1.965, 2.83], [-5.896, 1.965, 2.83], [-5.896, -5.896, 2.83], [-9.826, -3.931, 4.172], [-1.965, -3.931, 4.172], [-5.896, -3.931, 4.172], [-5.896, 0.0, 4.172], [-1.965, 0.0, 4.172], [-7.861, -3.931, 5.513], [-7.861, 0.0, 5.513], [-3.93, -3.931, 5.513], [-3.93, 0.0, 5.513], [0.0, 0.0, 5.513], [-7.865, -1.966, 6.96], [-7.863, 1.97, 6.962], [-3.927, -1.965, 6.945], [-3.937, 1.962, 6.953], [-3.927, -5.9, 6.982], [-5.888, -1.996, 8.364], [-1.974, -1.935, 8.379], [-5.896, 2.005, 8.387], [-5.917, -5.946, 8.394], [-9.808, -1.942, 8.415], [-5.838, -0.005, 9.672], [-5.939, -3.978, 9.705], [-1.966, -3.868, 9.742], [-9.826, -3.901, 9.79], [-1.942, -0.029, 9.807], [-7.793, 0.099, 10.954], [-3.964, -4.083, 10.994], [-3.941, -0.014, 11.085], [-7.849, -3.93, 11.127], [-3.904, -7.79, 11.178], [-4.585, -2.154, 12.383], [-8.05, -1.752, 12.435], [-7.091, 1.943, 12.512], [-7.782, -5.937, 12.635], [-4.036, -5.763, 12.849], [-1.949, -2.113, 13.384], [-3.585, -0.348, 14.029], [-0.413, -0.282, 14.086], [-6.278, -2.276, 14.132], [-9.638, -2.464, 14.152], [-3.568, -3.649, 14.59], [-8.232, 0.368, 14.592], [-5.602, 2.22, 14.608], [-6.17, -5.611, 14.617], [-5.863, -0.206, 15.393], [-7.952, -3.814, 15.428], [-3.905, -6.145, 15.592], [-2.106, -1.75, 15.588], [-9.815, -0.987, 16.143], [-5.667, -3.602, 16.143], [-3.932, 0.974, 16.156], [-7.653, 2.332, 16.172], [-7.463, -1.707, 16.892], [-4.264, -1.596, 16.92], [-10.1, -3.576, 16.943], [-1.578, 0.282, 16.958], [-4.135, -4.85, 17.747], [-6.114, 1.018, 17.686], [-1.501, -2.98, 17.702], [-7.397, -4.936, 17.701], [-3.769, 0.373, 18.477], [-9.652, -1.602, 18.478], [-7.884, 2.892, 18.488], [-5.926, -2.997, 18.472], [-7.722, -0.371, 19.118], [-5.764, -6.245, 19.14], [-3.63, -2.803, 19.127], [-9.521, -4.81, 19.126], [-3.416, -6.883, 19.952], [-5.389, -0.982, 19.941], [-2.13, -0.911, 19.957], [-8.029, -2.896, 19.952], [-2.088, -4.179, 20.629], [-4.049, 1.71, 20.643], [-7.307, 1.641, 20.641], [-5.337, -4.234, 20.649], [-5.64, -6.766, 21.472], [-7.602, -0.877, 21.466], [-9.741, -4.317, 21.457], [-3.849, -2.321, 21.464], [-5.662, 0.355, 22.103], [-3.7, -5.533, 22.11], [-1.555, -2.171, 22.102], [-7.448, -4.147, 22.119], [-9.213, -2.284, 22.856], [-3.321, -0.293, 22.906], [-7.936, 3.699, 22.89], [-5.971, -2.217, 22.91]]}, "structure_relaxed_in_r2scan": {"lattice_angstrom": [[-7.861, 3.931, 0.0], [-3.93, -7.861, 0.0], [0.4, 2.402, 40.466]], "species": ["Ti", "Ti", "Ti", "Ti", "Si", "Si", "Si", "Si", "Si", "Si", "Si", "Si", "Ti", "Ti", "Ti", "Ti", "Ti", "Ti", "Ti", "Ti", "P", "P", "P", "P", "Ti", "P", "Ga", "Ga", "Ga", "Ga", "Ga", "As", "As", "As", "As", "As", "Ga", "Ga", "Ga", "Ga", "Ga", "P", "P", "P", "P", "P", "Ga", "Ga", "Ga", "Ga", "Ga", "As", "As", "As", "As", "As", "Ga", "Ga", "Ga", "Ga", "Ga", "P", "P", "P", "P", "P", "Ga", "Ga", "Ga", "Ga", "Ga", "As", "As", "As", "As", "As", "Ga", "Ga", "Ga", "Ga", "Ga", "P", "P", "P", "P", "P", "Ga", "Ga", "Ga", "Ga", "Ga", "As", "As", "As", "As", "As", "Ga", "Ga", "Ga", "Ga", "Ga", "P", "P", "P", "P", "P", "Ga", "Ga", "Ga", "Ga", "Ga", "As", "As", "As", "As", "As", "P", "Ti", "Ti", "Ti", "Ti", "Ti", "Ti", "Ti", "Ti", "Si", "Si", "Si", "Si", "Si", "Si", "Si", "Si", "Ti", "Ti", "Ti", "Ti", "Ti", "Ti", "Ti", "Ti", "Si", "Si", "Si", "Si", "Si", "Si", "Si", "Si", "Ti", "Ti", "Ti", "Ti", "Ti", "Ti", "Ti", "Ti", "Si", "Si", "Si", "Si", "Si", "Si", "Si", "Si", "Ti", "Ti", "Ti", "Ti"], "cartesian_positions_angstrom": [[-3.666, -5.946, -16.796], [-5.639, -0.037, -16.795], [-8.22, -1.896, -16.784], [-2.357, 0.019, -16.804], [-2.164, -4.027, -16.038], [-5.92, -2.618, -16.063], [-7.881, 3.266, -16.026], [-4.098, 1.866, -16.005], [-9.864, -3.357, -15.458], [-4.03, -1.404, -15.367], [-7.784, 0.252, -15.251], [-5.762, -5.799, -15.237], [-1.744, -1.954, -14.575], [-7.553, -3.956, -14.558], [-6.137, 2.079, -14.515], [-4.312, -3.836, -14.484], [-9.326, -1.418, -13.964], [-6.226, -1.242, -14.008], [-3.523, 0.534, -13.919], [-4.094, -7.241, -13.893], [-9.654, -3.717, -12.943], [-2.542, -3.609, -12.764], [-5.601, 0.648, -12.574], [-6.143, -3.323, -12.499], [-8.091, 1.191, -12.512], [-1.825, -0.548, -12.479], [-7.479, -1.271, -11.771], [-4.198, -3.817, -11.178], [-8.051, -4.087, -11.144], [-3.81, -0.051, -11.13], [-11.645, -3.934, -11.14], [-7.822, 1.802, -9.886], [-3.974, -5.839, -9.801], [-3.97, -1.955, -9.671], [-3.866, 1.884, -9.689], [-7.894, -2.138, -9.602], [-1.888, -1.934, -8.37], [-5.927, 1.938, -8.355], [-9.904, -1.905, -8.289], [-5.861, -5.888, -8.25], [-5.902, -1.964, -8.225], [-9.843, -3.93, -6.99], [-1.966, -3.883, -6.961], [-5.882, -3.931, -6.918], [-5.906, 0.019, -6.937], [-1.955, -0.007, -6.956], [-7.861, -3.931, -5.61], [-7.861, 0.0, -5.61], [-3.93, -3.931, -5.61], [-3.93, 0.0, -5.61], [0.0, 0.0, -5.61], [-7.861, -1.965, -4.171], [-7.861, 1.965, -4.171], [-3.93, -1.965, -4.171], [-3.93, 1.965, -4.171], [-3.93, -5.896, -4.171], [-9.826, -1.965, -2.731], [-1.965, -1.965, -2.731], [-5.896, -1.965, -2.731], [-5.896, 1.965, -2.731], [-5.896, -5.896, -2.731], [-9.826, -3.931, -1.39], [-1.965, -3.931, -1.39], [-5.896, -3.931, -1.39], [-5.896, 0.0, -1.39], [-1.965, 0.0, -1.39], [-7.861, -3.931, -0.048], [-7.861, 0.0, -0.048], [-3.93, -3.931, -0.048], [-3.93, 0.0, -0.048], [0.0, 0.0, -0.048], [-7.861, -1.965, 1.39], [-7.861, 1.965, 1.39], [-3.93, -1.965, 1.39], [-3.93, 1.965, 1.39], [-3.93, -5.896, 1.39], [-9.826, -1.965, 2.83], [-1.965, -1.965, 2.83], [-5.896, -1.965, 2.83], [-5.896, 1.965, 2.83], [-5.896, -5.896, 2.83], [-9.826, -3.931, 4.172], [-1.965, -3.931, 4.172], [-5.896, -3.931, 4.172], [-5.896, 0.0, 4.172], [-1.965, 0.0, 4.172], [-7.861, -3.931, 5.513], [-7.861, 0.0, 5.513], [-3.93, -3.931, 5.513], [-3.93, 0.0, 5.513], [0.0, 0.0, 5.513], [-7.869, -1.964, 6.95], [-7.867, 1.965, 6.953], [-3.932, -1.965, 6.935], [-3.941, 1.961, 6.943], [-3.931, -5.899, 6.971], [-5.892, -1.986, 8.366], [-1.982, -1.949, 8.378], [-5.9, 1.988, 8.389], [-5.921, -5.956, 8.392], [-9.814, -1.946, 8.418], [-5.842, -0.008, 9.68], [-5.937, -3.979, 9.682], [-1.964, -3.878, 9.74], [-9.855, -3.913, 9.77], [-1.964, -0.043, 9.793], [-7.793, 0.122, 10.982], [-3.974, -4.095, 10.999], [-3.944, -0.036, 11.116], [-7.866, -3.958, 11.076], [-3.931, -7.828, 11.18], [-4.617, -2.182, 12.406], [-8.06, -1.796, 12.382], [-7.044, 1.947, 12.524], [-7.732, -5.925, 12.618], [-4.03, -5.795, 12.853], [-1.966, -2.123, 13.332], [-3.599, -0.374, 14.021], [-0.448, -0.282, 14.069], [-6.319, -2.238, 14.145], [-9.625, -2.503, 14.146], [-3.578, -3.652, 14.585], [-8.222, 0.401, 14.559], [-5.564, 2.234, 14.588], [-6.176, -5.619, 14.637], [-5.871, -0.192, 15.432], [-7.942, -3.795, 15.459], [-3.888, -6.151, 15.584], [-2.115, -1.76, 15.568], [-9.787, -0.985, 16.124], [-5.662, -3.586, 16.142], [-3.918, 0.965, 16.152], [-7.639, 2.352, 16.151], [-7.458, -1.692, 16.909], [-4.261, -1.597, 16.917], [-10.085, -3.573, 16.946], [-1.581, 0.295, 16.949], [-4.128, -4.852, 17.732], [-6.098, 1.039, 17.696], [-1.487, -2.972, 17.682], [-7.385, -4.932, 17.693], [-3.765, 0.381, 18.483], [-9.648, -1.583, 18.478], [-7.876, 2.894, 18.479], [-5.92, -3.004, 18.479], [-7.71, -0.352, 19.125], [-5.75, -6.246, 19.138], [-3.614, -2.803, 19.124], [-9.506, -4.789, 19.131], [-3.414, -6.873, 19.95], [-5.384, -0.976, 19.936], [-2.122, -0.914, 19.956], [-8.015, -2.885, 19.96], [-2.066, -4.17, 20.644], [-4.034, 1.72, 20.651], [-7.294, 1.666, 20.654], [-5.325, -4.229, 20.646], [-5.634, -6.766, 21.476], [-7.593, -0.869, 21.482], [-9.727, -4.302, 21.464], [-3.842, -2.328, 21.47], [-5.648, 0.362, 22.1], [-3.684, -5.532, 22.116], [-1.541, -2.149, 22.116], [-7.431, -4.124, 22.124], [-9.198, -2.273, 22.89], [-3.314, -0.289, 22.912], [-7.918, 3.711, 22.9], [-5.949, -2.21, 22.939]]}}, {"contact_face": "(100)", "contact_strains_percent": [5.7, -3.2], "area_angstrom2": 92.7, "formula": "As30Ga54P31Si50Ti61", "electron_barrier_eV": 1.1, "hole_barrier_eV": 0.71, "interface_energy_J_per_m2": 0.83, "rough_electron_barriers_at_the_semiconductors_upper_and_lower_faces_from_the_field_in_its_middle_eV": [1.0, 1.19], "k_mesh": [4, 4, 1], "largest_force_eV_per_angstrom": 0.084, "relaxation_settled": true, "thickest_mixed_layer_angstrom": 1.0, "contact_atoms": 111, "contact_atoms_over_3.6_angstrom_from_the_semiconductors": 80, "structure_from_the_learned_potential": {"lattice_angstrom": [[7.861, 3.931, 0.0], [-7.861, 7.861, 0.0], [-3.46, 0.239, 45.011]], "species": ["Ti", "Ti", "Ti", "Ti", "Ti", "Si", "Si", "Si", "Si", "Si", "Si", "Si", "Si", "Si", "Si", "Ti", "Ti", "Ti", "Ti", "Ti", "Ti", "Ti", "Ti", "Ti", "Ti", "P", "P", "P", "P", "P", "P", "Ga", "Ti", "Ga", "Ga", "Ga", "Ga", "Ga", "As", "As", "As", "As", "As", "As", "Ga", "Ga", "Ga", "Ga", "Ga", "Ga", "P", "P", "P", "P", "P", "P", "Ga", "Ga", "Ga", "Ga", "Ga", "Ga", "As", "As", "As", "As", "As", "As", "Ga", "Ga", "Ga", "Ga", "Ga", "Ga", "P", "P", "P", "P", "P", "P", "Ga", "Ga", "Ga", "Ga", "Ga", "Ga", "As", "As", "As", "As", "As", "As", "Ga", "Ga", "Ga", "Ga", "Ga", "Ga", "P", "P", "P", "P", "P", "P", "Ga", "Ga", "Ga", "Ga", "Ga", "Ga", "As", "As", "As", "As", "As", "As", "Ga", "Ga", "Ga", "Ga", "Ga", "Ga", "P", "P", "P", "P", "P", "P", "Ga", "Ga", "Ga", "Ga", "Ga", "Ga", "As", "As", "As", "As", "As", "As", "P", "Ti", "Ti", "Ti", "Ti", "Ti", "Ti", "Ti", "Ti", "Ti", "Ti", "Si", "Si", "Si", "Si", "Si", "Si", "Si", "Si", "Si", "Si", "Ti", "Ti", "Ti", "Ti", "Ti", "Ti", "Ti", "Ti", "Ti", "Ti", "Si", "Si", "Si", "Si", "Si", "Si", "Si", "Si", "Si", "Si", "Ti", "Ti", "Ti", "Ti", "Ti", "Ti", "Ti", "Ti", "Ti", "Ti", "Si", "Si", "Si", "Si", "Si", "Si", "Si", "Si", "Si", "Si", "Ti", "Ti", "Ti", "Ti", "Ti", "Ti", "Ti", "Ti", "Ti", "Ti", "Si", "Si", "Si", "Si", "Si", "Si", "Si", "Si", "Si", "Si", "Ti", "Ti", "Ti", "Ti", "Ti"], "cartesian_positions_angstrom": [[3.477, 3.791, -17.087], [-2.787, 3.012, -17.066], [-5.998, 8.481, -17.031], [-1.223, 6.14, -17.027], [0.318, 9.28, -17.006], [2.806, 8.038, -16.275], [1.241, 4.879, -16.24], [-3.49, 7.281, -16.19], [-1.917, 10.432, -16.157], [-0.364, 1.748, -16.146], [-4.102, 9.55, -15.706], [5.33, 4.837, -15.64], [-5.621, 6.338, -15.613], [-0.902, 4.017, -15.586], [0.707, 7.126, -15.591], [-3.178, 5.111, -14.916], [3.122, 5.919, -14.817], [1.56, 2.748, -14.79], [-1.604, 8.308, -14.786], [-0.075, 11.43, -14.662], [-4.808, 8.004, -13.854], [4.54, 3.228, -13.852], [-1.681, 2.441, -13.76], [0.246, 5.365, -13.764], [1.807, 8.54, -13.715], [4.073, 7.521, -13.135], [2.391, 4.302, -13.039], [-0.296, 7.518, -12.853], [-2.893, 8.907, -12.755], [-6.447, 6.788, -12.637], [6.239, 4.297, -12.44], [0.775, 1.411, -12.457], [-0.758, 9.873, -12.134], [-0.141, 4.017, -11.453], [3.957, 3.97, -11.186], [-4.267, 7.898, -11.095], [3.2, 7.843, -10.98], [0.699, 7.85, -10.715], [0.14, 1.976, -9.996], [-3.925, 5.896, -9.767], [3.904, 5.892, -9.723], [-0.022, 9.997, -9.714], [3.873, 2.013, -9.694], [0.052, 5.782, -9.676], [-1.874, 1.938, -8.459], [1.91, 2.026, -8.309], [-5.88, 5.963, -8.293], [-1.974, 9.79, -8.285], [-1.942, 5.884, -8.299], [1.983, 5.817, -8.216], [1.965, 7.874, -6.974], [-5.905, 7.908, -6.95], [5.908, 3.944, -6.997], [-1.948, 3.88, -7.006], [-1.974, 7.84, -6.946], [1.962, 3.901, -6.885], [-3.93, 3.931, -5.61], [-3.93, 7.862, -5.61], [0.0, 0.0, -5.61], [0.0, 3.931, -5.61], [0.0, 7.862, -5.61], [3.93, 3.931, -5.61], [-3.93, 5.896, -4.171], [-3.93, 9.827, -4.171], [0.0, 1.965, -4.171], [0.0, 5.896, -4.171], [0.0, 9.827, -4.171], [3.93, 5.896, -4.171], [1.965, 9.827, -2.731], [1.965, 1.965, -2.731], [5.896, 5.896, -2.731], [-1.965, 5.896, -2.731], [-1.965, 9.827, -2.731], [1.965, 5.896, -2.731], [1.965, 7.862, -1.39], [-5.896, 7.862, -1.39], [5.896, 3.931, -1.39], [-1.965, 3.931, -1.39], [-1.965, 7.862, -1.39], [1.965, 3.931, -1.39], [-3.93, 3.931, -0.048], [-3.93, 7.862, -0.048], [0.0, 0.0, -0.048], [0.0, 3.931, -0.048], [0.0, 7.862, -0.048], [3.93, 3.931, -0.048], [-3.93, 5.896, 1.39], [-3.93, 9.827, 1.39], [0.0, 1.965, 1.39], [0.0, 5.896, 1.39], [0.0, 9.827, 1.39], [3.93, 5.896, 1.39], [1.965, 9.827, 2.83], [1.965, 1.965, 2.83], [5.896, 5.896, 2.83], [-1.965, 5.896, 2.83], [-1.965, 9.827, 2.83], [1.965, 5.896, 2.83], [1.965, 7.862, 4.172], [-5.896, 7.862, 4.172], [5.896, 3.931, 4.172], [-1.965, 3.931, 4.172], [-1.965, 7.862, 4.172], [1.965, 3.931, 4.172], [-3.93, 3.931, 5.513], [-3.93, 7.862, 5.513], [0.0, 0.0, 5.513], [0.0, 3.931, 5.513], [0.0, 7.862, 5.513], [3.93, 3.931, 5.513], [-3.952, 5.899, 6.953], [-3.918, 9.835, 6.98], [0.035, 1.957, 6.929], [0.025, 5.888, 6.944], [-0.052, 9.835, 6.935], [3.919, 5.889, 6.998], [-1.95, 5.966, 8.335], [5.955, 5.856, 8.353], [1.899, 9.805, 8.345], [1.969, 1.911, 8.398], [-1.965, 9.886, 8.45], [1.933, 5.866, 8.462], [-1.875, 3.951, 9.614], [-5.977, 7.799, 9.725], [1.771, 7.894, 9.748], [-1.868, 7.894, 9.748], [2.001, 3.825, 9.819], [6.04, 4.0, 9.837], [3.911, 7.745, 10.654], [-3.918, 7.682, 10.786], [4.049, 4.037, 11.104], [-0.002, 4.002, 11.109], [0.113, 11.569, 11.472], [-0.072, 8.295, 11.492], [-3.685, 5.609, 12.306], [3.298, 6.118, 12.333], [0.058, 5.869, 12.706], [-0.704, 2.407, 12.901], [-4.223, 8.442, 13.06], [5.488, 3.146, 13.121], [2.008, 8.995, 13.12], [-0.095, 10.02, 13.701], [-1.937, 6.893, 13.794], [-2.945, 3.494, 13.838], [1.404, 1.292, 13.885], [3.442, 4.303, 13.947], [1.664, 7.076, 14.534], [-0.0, 4.074, 14.798], [-4.746, 6.407, 14.813], [6.309, 4.82, 14.906], [-3.174, 9.546, 15.009], [-0.665, 8.277, 15.528], [-6.977, 7.497, 15.637], [-2.236, 5.155, 15.64], [2.431, 2.786, 15.671], [4.111, 5.922, 15.699], [3.462, 8.166, 16.161], [1.919, 5.065, 16.174], [0.321, 1.911, 16.278], [-1.209, 10.522, 16.28], [-2.827, 7.389, 16.278], [-0.343, 6.175, 17.055], [1.21, 9.294, 17.058], [-1.907, 3.046, 17.1], [-5.1, 8.53, 17.114], [4.362, 3.801, 17.119], [1.226, 3.442, 18.105], [2.794, 6.564, 18.082], [-1.922, 8.91, 18.113], [-3.509, 5.748, 18.091], [7.511, 4.201, 18.122], [-1.23, 4.663, 18.939], [0.332, 7.79, 18.92], [3.472, 2.283, 18.958], [-5.963, 6.99, 18.937], [5.056, 5.437, 18.947], [0.91, 5.551, 19.533], [2.472, 8.677, 19.53], [5.618, 3.18, 19.539], [-3.818, 7.888, 19.53], [-0.664, 2.406, 19.538], [-1.553, 6.774, 20.368], [0.017, 9.906, 20.371], [3.161, 4.415, 20.368], [1.587, 1.259, 20.373], [-3.126, 3.628, 20.363], [0.023, 4.022, 21.392], [1.591, 7.164, 21.391], [-3.127, 9.516, 21.393], [-4.7, 6.372, 21.39], [6.309, 4.804, 21.393], [-2.24, 5.149, 22.221], [-0.668, 8.293, 22.227], [2.473, 2.79, 22.223], [-6.959, 7.506, 22.226], [4.047, 5.935, 22.221], [1.907, 5.041, 22.825], [3.48, 8.185, 22.821], [-1.24, 10.543, 22.823], [-2.811, 7.399, 22.82], [0.333, 1.895, 22.824], [-0.354, 6.17, 23.654], [1.223, 9.318, 23.656], [4.36, 3.807, 23.656], [-5.069, 8.529, 23.658], [-1.929, 3.019, 23.652], [1.217, 3.414, 24.682], [2.796, 6.564, 24.677], [-1.927, 8.92, 24.678], [-3.493, 5.778, 24.675], [7.505, 4.198, 24.684], [-1.241, 4.636, 25.503], [0.339, 7.8, 25.508], [3.475, 2.292, 25.517], [-5.949, 7.015, 25.517], [5.044, 5.424, 25.512], [0.904, 5.55, 26.091], [2.488, 8.696, 26.101], [5.612, 3.173, 26.119], [-3.808, 7.904, 26.119], [-0.679, 2.385, 26.107], [-1.552, 6.758, 26.922], [0.026, 9.929, 26.936], [3.16, 4.414, 26.962], [1.601, 1.277, 26.954], [-3.134, 3.6, 26.948]]}, "structure_relaxed_in_r2scan": {"lattice_angstrom": [[7.861, 3.931, 0.0], [-7.861, 7.861, 0.0], [-3.455, 0.247, 44.936]], "species": ["Ti", "Ti", "Ti", "Ti", "Ti", "Si", "Si", "Si", "Si", "Si", "Si", "Si", "Si", "Si", "Si", "Ti", "Ti", "Ti", "Ti", "Ti", "Ti", "Ti", "Ti", "Ti", "Ti", "P", "P", "P", "P", "P", "P", "Ga", "Ti", "Ga", "Ga", "Ga", "Ga", "Ga", "As", "As", "As", "As", "As", "As", "Ga", "Ga", "Ga", "Ga", "Ga", "Ga", "P", "P", "P", "P", "P", "P", "Ga", "Ga", "Ga", "Ga", "Ga", "Ga", "As", "As", "As", "As", "As", "As", "Ga", "Ga", "Ga", "Ga", "Ga", "Ga", "P", "P", "P", "P", "P", "P", "Ga", "Ga", "Ga", "Ga", "Ga", "Ga", "As", "As", "As", "As", "As", "As", "Ga", "Ga", "Ga", "Ga", "Ga", "Ga", "P", "P", "P", "P", "P", "P", "Ga", "Ga", "Ga", "Ga", "Ga", "Ga", "As", "As", "As", "As", "As", "As", "Ga", "Ga", "Ga", "Ga", "Ga", "Ga", "P", "P", "P", "P", "P", "P", "Ga", "Ga", "Ga", "Ga", "Ga", "Ga", "As", "As", "As", "As", "As", "As", "P", "Ti", "Ti", "Ti", "Ti", "Ti", "Ti", "Ti", "Ti", "Ti", "Ti", "Si", "Si", "Si", "Si", "Si", "Si", "Si", "Si", "Si", "Si", "Ti", "Ti", "Ti", "Ti", "Ti", "Ti", "Ti", "Ti", "Ti", "Ti", "Si", "Si", "Si", "Si", "Si", "Si", "Si", "Si", "Si", "Si", "Ti", "Ti", "Ti", "Ti", "Ti", "Ti", "Ti", "Ti", "Ti", "Ti", "Si", "Si", "Si", "Si", "Si", "Si", "Si", "Si", "Si", "Si", "Ti", "Ti", "Ti", "Ti", "Ti", "Ti", "Ti", "Ti", "Ti", "Ti", "Si", "Si", "Si", "Si", "Si", "Si", "Si", "Si", "Si", "Si", "Ti", "Ti", "Ti", "Ti", "Ti"], "cartesian_positions_angstrom": [[3.469, 3.793, -17.076], [-2.793, 3.004, -17.043], [-5.992, 8.485, -17.014], [-1.241, 6.132, -17.01], [0.311, 9.282, -16.983], [2.808, 8.029, -16.279], [1.223, 4.868, -16.254], [-3.503, 7.286, -16.194], [-1.908, 10.424, -16.145], [-0.38, 1.737, -16.168], [-4.091, 9.55, -15.708], [5.325, 4.814, -15.636], [-5.615, 6.331, -15.617], [-0.894, 3.99, -15.58], [0.719, 7.112, -15.611], [-3.166, 5.095, -14.938], [3.115, 5.896, -14.84], [1.567, 2.735, -14.832], [-1.597, 8.267, -14.794], [-0.036, 11.438, -14.67], [-4.817, 8.016, -13.861], [4.544, 3.219, -13.83], [-1.709, 2.413, -13.777], [0.237, 5.346, -13.781], [1.799, 8.507, -13.725], [4.061, 7.519, -13.139], [2.358, 4.275, -13.047], [-0.289, 7.498, -12.814], [-2.886, 8.88, -12.754], [-6.416, 6.762, -12.637], [6.252, 4.296, -12.446], [0.788, 1.395, -12.443], [-0.732, 9.874, -12.153], [-0.11, 4.13, -11.422], [3.946, 3.941, -11.188], [-4.276, 7.921, -11.08], [3.21, 7.837, -10.986], [0.716, 7.864, -10.701], [0.137, 2.053, -10.009], [-3.92, 5.906, -9.775], [3.901, 5.875, -9.719], [-0.025, 10.01, -9.716], [3.878, 2.014, -9.66], [0.045, 5.831, -9.618], [-1.877, 1.947, -8.452], [1.896, 2.036, -8.306], [-5.878, 5.966, -8.293], [-1.96, 9.782, -8.275], [-1.959, 5.896, -8.274], [1.99, 5.829, -8.192], [1.97, 7.885, -6.961], [-5.908, 7.913, -6.95], [5.91, 3.944, -6.994], [-1.951, 3.887, -6.996], [-1.978, 7.843, -6.929], [1.963, 3.907, -6.878], [-3.93, 3.931, -5.61], [-3.93, 7.862, -5.61], [0.0, 0.0, -5.61], [0.0, 3.931, -5.61], [0.0, 7.862, -5.61], [3.93, 3.931, -5.61], [-3.93, 5.896, -4.171], [-3.93, 9.827, -4.171], [0.0, 1.965, -4.171], [0.0, 5.896, -4.171], [0.0, 9.827, -4.171], [3.93, 5.896, -4.171], [1.965, 9.827, -2.731], [1.965, 1.965, -2.731], [5.896, 5.896, -2.731], [-1.965, 5.896, -2.731], [-1.965, 9.827, -2.731], [1.965, 5.896, -2.731], [1.965, 7.862, -1.39], [-5.896, 7.862, -1.39], [5.896, 3.931, -1.39], [-1.965, 3.931, -1.39], [-1.965, 7.862, -1.39], [1.965, 3.931, -1.39], [-3.93, 3.931, -0.048], [-3.93, 7.862, -0.048], [0.0, 0.0, -0.048], [0.0, 3.931, -0.048], [0.0, 7.862, -0.048], [3.93, 3.931, -0.048], [-3.93, 5.896, 1.39], [-3.93, 9.827, 1.39], [0.0, 1.965, 1.39], [0.0, 5.896, 1.39], [0.0, 9.827, 1.39], [3.93, 5.896, 1.39], [1.965, 9.827, 2.83], [1.965, 1.965, 2.83], [5.896, 5.896, 2.83], [-1.965, 5.896, 2.83], [-1.965, 9.827, 2.83], [1.965, 5.896, 2.83], [1.965, 7.862, 4.172], [-5.896, 7.862, 4.172], [5.896, 3.931, 4.172], [-1.965, 3.931, 4.172], [-1.965, 7.862, 4.172], [1.965, 3.931, 4.172], [-3.93, 3.931, 5.513], [-3.93, 7.862, 5.513], [0.0, 0.0, 5.513], [0.0, 3.931, 5.513], [0.0, 7.862, 5.513], [3.93, 3.931, 5.513], [-3.95, 5.897, 6.952], [-3.923, 9.836, 6.972], [0.034, 1.96, 6.926], [0.02, 5.889, 6.943], [-0.046, 9.837, 6.934], [3.917, 5.891, 6.997], [-1.952, 5.966, 8.346], [5.953, 5.861, 8.356], [1.909, 9.806, 8.35], [1.966, 1.921, 8.402], [-1.971, 9.892, 8.443], [1.93, 5.871, 8.467], [-1.883, 3.947, 9.619], [-5.98, 7.805, 9.723], [1.79, 7.896, 9.753], [-1.871, 7.905, 9.738], [1.995, 3.835, 9.82], [6.023, 4.005, 9.838], [3.915, 7.74, 10.706], [-3.921, 7.712, 10.793], [4.037, 4.013, 11.129], [-0.011, 3.999, 11.124], [0.088, 11.547, 11.454], [-0.072, 8.281, 11.468], [-3.617, 5.668, 12.291], [3.267, 6.094, 12.358], [0.058, 5.878, 12.706], [-0.747, 2.44, 12.942], [-4.238, 8.472, 13.076], [5.5, 3.11, 13.122], [2.066, 9.01, 13.122], [-0.082, 10.012, 13.706], [-1.918, 6.91, 13.809], [-3.005, 3.528, 13.847], [1.375, 1.318, 13.88], [3.461, 4.253, 13.943], [1.684, 7.056, 14.527], [0.002, 4.082, 14.846], [-4.749, 6.427, 14.852], [6.289, 4.816, 14.927], [-3.16, 9.558, 15.051], [-0.647, 8.284, 15.56], [-6.984, 7.495, 15.652], [-2.24, 5.162, 15.65], [2.423, 2.784, 15.69], [4.107, 5.918, 15.715], [3.479, 8.163, 16.201], [1.929, 5.063, 16.205], [0.327, 1.902, 16.306], [-1.204, 10.529, 16.322], [-2.803, 7.389, 16.31], [-0.333, 6.174, 17.069], [1.231, 9.308, 17.081], [-1.895, 3.042, 17.091], [-5.092, 8.525, 17.116], [4.351, 3.799, 17.124], [1.242, 3.443, 18.127], [2.809, 6.562, 18.12], [-1.9, 8.905, 18.143], [-3.493, 5.754, 18.125], [7.533, 4.198, 18.152], [-1.226, 4.66, 18.938], [0.348, 7.786, 18.928], [3.479, 2.28, 18.959], [-5.947, 6.991, 18.948], [5.063, 5.436, 18.943], [0.906, 5.551, 19.541], [2.474, 8.683, 19.542], [5.614, 3.186, 19.541], [-3.813, 7.895, 19.539], [-0.667, 2.411, 19.538], [-1.554, 6.779, 20.348], [0.015, 9.912, 20.35], [3.156, 4.42, 20.348], [1.58, 1.266, 20.353], [-3.129, 3.635, 20.345], [0.016, 4.028, 21.392], [1.588, 7.167, 21.392], [-3.132, 9.526, 21.398], [-4.702, 6.379, 21.394], [6.306, 4.811, 21.393], [-2.242, 5.152, 22.203], [-0.668, 8.298, 22.208], [2.47, 2.793, 22.203], [-6.96, 7.51, 22.206], [4.046, 5.938, 22.199], [1.916, 5.038, 22.802], [3.491, 8.182, 22.801], [-1.23, 10.541, 22.805], [-2.799, 7.397, 22.803], [0.342, 1.893, 22.805], [-0.342, 6.17, 23.612], [1.237, 9.317, 23.611], [4.37, 3.807, 23.611], [-5.057, 8.525, 23.616], [-1.916, 3.015, 23.609], [1.232, 3.414, 24.661], [2.808, 6.559, 24.65], [-1.916, 8.92, 24.662], [-3.481, 5.776, 24.653], [7.521, 4.199, 24.659], [-1.229, 4.633, 25.456], [0.348, 7.8, 25.463], [3.49, 2.289, 25.468], [-5.94, 7.01, 25.47], [5.055, 5.421, 25.464], [0.904, 5.555, 26.043], [2.488, 8.696, 26.056], [5.611, 3.182, 26.077], [-3.816, 7.908, 26.076], [-0.676, 2.388, 26.06], [-1.557, 6.763, 26.85], [0.027, 9.938, 26.871], [3.144, 4.415, 26.876], [1.599, 1.284, 26.871], [-3.138, 3.599, 26.866]]}}, {"contact_face": "(100)", "contact_strains_percent": [5.7, -5.9], "area_angstrom2": 108.1, "formula": "As37Ga63P35Si60Ti74", "electron_barrier_eV": 0.87, "hole_barrier_eV": 0.94, "interface_energy_J_per_m2": 0.72, "rough_electron_barriers_at_the_semiconductors_upper_and_lower_faces_from_the_field_in_its_middle_eV": [0.8, 0.93], "k_mesh": [4, 2, 1], "largest_force_eV_per_angstrom": 0.058, "relaxation_settled": true, "thickest_mixed_layer_angstrom": 1.5, "contact_atoms": 134, "contact_atoms_over_3.6_angstrom_from_the_semiconductors": 92, "structure_from_the_learned_potential": {"lattice_angstrom": [[3.93, 7.861, 0.0], [-11.791, 3.931, 0.0], [-3.265, -3.01, 45.149]], "species": ["Ti", "Ti", "Ti", "Ti", "Ti", "Ti", "Si", "Si", "Si", "Si", "Si", "Si", "Si", "Si", "Si", "Si", "Si", "Si", "Ti", "Ti", "Ti", "Ti", "Ti", "Ti", "Ti", "Ti", "Ti", "Ti", "Ti", "Ti", "P", "P", "P", "P", "P", "P", "P", "As", "Ga", "Ga", "Ti", "Ga", "Ga", "Ga", "Ga", "Ga", "As", "As", "As", "As", "As", "As", "As", "Ga", "Ga", "Ga", "Ga", "Ga", "Ga", "Ga", "P", "P", "P", "P", "P", "P", "P", "Ga", "Ga", "Ga", "Ga", "Ga", "Ga", "Ga", "As", "As", "As", "As", "As", "As", "As", "Ga", "Ga", "Ga", "Ga", "Ga", "Ga", "Ga", "P", "P", "P", "P", "P", "P", "P", "Ga", "Ga", "Ga", "Ga", "Ga", "Ga", "Ga", "As", "As", "As", "As", "As", "As", "As", "Ga", "Ga", "Ga", "Ga", "Ga", "Ga", "Ga", "P", "P", "P", "P", "P", "P", "P", "Ga", "Ga", "Ga", "Ga", "Ga", "Ga", "Ga", "As", "As", "As", "As", "As", "As", "As", "Ga", "Ga", "Ga", "Ga", "Ga", "Ga", "Ga", "P", "P", "P", "P", "P", "P", "P", "Ga", "Ga", "Ga", "Ga", "Ga", "Ga", "Ga", "Ti", "As", "As", "As", "As", "As", "As", "As", "As", "Ti", "Ti", "Ti", "Ti", "Ti", "Ti", "Ti", "Ti", "Ti", "Ti", "Ti", "Ti", "Si", "Si", "Si", "Si", "Si", "Si", "Si", "Si", "Si", "Si", "Si", "Si", "Ti", "Ti", "Ti", "Ti", "Ti", "Ti", "Ti", "Ti", "Ti", "Ti", "Ti", "Ti", "Si", "Si", "Si", "Si", "Si", "Si", "Si", "Si", "Si", "Si", "Si", "Si", "Ti", "Ti", "Ti", "Ti", "Ti", "Ti", "Ti", "Ti", "Ti", "Ti", "Ti", "Ti", "Si", "Si", "Si", "Si", "Si", "Si", "Si", "Si", "Si", "Si", "Si", "Si", "Ti", "Ti", "Ti", "Ti", "Ti", "Ti", "Ti", "Ti", "Ti", "Ti", "Ti", "Ti", "Si", "Si", "Si", "Si", "Si", "Si", "Si", "Si", "Si", "Si", "Si", "Si", "Ti", "Ti", "Ti", "Ti", "Ti", "Ti"], "cartesian_positions_angstrom": [[-5.893, 3.028, -17.172], [0.632, 6.944, -17.165], [0.016, 1.054, -17.148], [-2.64, 4.978, -17.155], [-5.259, 8.926, -17.129], [-8.528, 6.973, -17.123], [-1.311, 3.066, -16.235], [-7.213, 5.032, -16.215], [-0.712, 8.957, -16.228], [-6.545, 10.939, -16.183], [-3.953, 7.014, -16.189], [1.911, 5.049, -16.153], [-2.241, 0.946, -15.703], [-1.592, 6.813, -15.684], [-4.846, 4.885, -15.652], [1.032, 2.902, -15.612], [-8.047, 2.895, -15.589], [-7.513, 8.838, -15.569], [-3.508, 2.996, -14.863], [-6.197, 6.923, -14.816], [-9.377, 4.969, -14.746], [3.019, 6.974, -14.697], [-0.341, 4.913, -14.696], [-2.945, 8.785, -14.555], [-5.82, 9.892, -13.926], [-0.049, 7.889, -13.93], [-0.675, 1.949, -13.891], [-3.235, 5.898, -13.85], [-9.294, 7.87, -13.781], [-6.414, 4.003, -13.781], [-5.089, 2.096, -13.247], [1.367, 5.985, -13.181], [-7.791, 6.025, -13.184], [-10.905, 3.988, -13.091], [-2.011, 3.88, -13.023], [-4.816, 7.838, -13.006], [-1.986, 7.415, -12.38], [1.914, 8.171, -12.253], [-4.191, 3.907, -11.783], [0.575, 3.757, -11.683], [-5.858, 6.034, -11.667], [-7.518, 3.749, -11.413], [-8.414, 7.787, -11.244], [-11.719, 3.91, -10.9], [-0.148, 7.833, -10.877], [-3.705, 7.917, -10.863], [0.025, 5.648, -9.886], [-7.853, 5.802, -9.816], [-3.954, 2.152, -9.846], [0.044, 2.089, -9.771], [-4.027, 5.774, -9.734], [-7.858, 9.695, -9.724], [-3.921, 9.944, -9.648], [-1.975, 1.995, -8.366], [-1.918, 5.818, -8.367], [1.926, 5.883, -8.332], [-5.838, 2.015, -8.286], [-9.846, 5.899, -8.283], [-5.922, 9.82, -8.267], [-5.951, 5.912, -8.233], [-9.825, 3.93, -6.952], [1.981, 3.936, -6.953], [-5.9, 3.941, -6.923], [-5.897, 7.873, -6.93], [1.951, 7.872, -7.008], [-1.973, 3.913, -6.96], [-1.953, 7.837, -7.022], [-7.861, 3.931, -5.61], [-7.861, 7.862, -5.61], [-3.93, 3.931, -5.61], [-3.93, 7.862, -5.61], [0.0, 0.0, -5.61], [0.0, 3.931, -5.61], [0.0, 7.862, -5.61], [-7.861, 5.896, -4.171], [-7.861, 9.827, -4.171], [-3.93, 5.896, -4.171], [-3.93, 9.827, -4.171], [0.0, 1.965, -4.171], [0.0, 5.896, -4.171], [-3.93, 1.965, -4.171], [-9.826, 5.896, -2.731], [1.965, 5.896, -2.731], [-5.896, 5.896, -2.731], [-5.896, 9.827, -2.731], [-1.965, 1.965, -2.731], [-1.965, 5.896, -2.731], [-1.965, 9.827, -2.731], [-9.826, 3.931, -1.39], [1.965, 3.931, -1.39], [-5.896, 3.931, -1.39], [-5.896, 7.862, -1.39], [1.965, 7.862, -1.39], [-1.965, 3.931, -1.39], [-1.965, 7.862, -1.39], [-7.861, 3.931, -0.048], [-7.861, 7.862, -0.048], [-3.93, 3.931, -0.048], [-3.93, 7.862, -0.048], [0.0, 0.0, -0.048], [0.0, 3.931, -0.048], [0.0, 7.862, -0.048], [-7.861, 5.896, 1.39], [-7.861, 9.827, 1.39], [-3.93, 5.896, 1.39], [-3.93, 9.827, 1.39], [0.0, 1.965, 1.39], [0.0, 5.896, 1.39], [-3.93, 1.965, 1.39], [-9.826, 5.896, 2.83], [1.965, 5.896, 2.83], [-5.896, 5.896, 2.83], [-5.896, 9.827, 2.83], [-1.965, 1.965, 2.83], [-1.965, 5.896, 2.83], [-1.965, 9.827, 2.83], [-9.826, 3.931, 4.172], [1.965, 3.931, 4.172], [-5.896, 3.931, 4.172], [-5.896, 7.862, 4.172], [1.965, 7.862, 4.172], [-1.965, 3.931, 4.172], [-1.965, 7.862, 4.172], [-7.861, 3.931, 5.513], [-7.861, 7.862, 5.513], [-3.93, 3.931, 5.513], [-3.93, 7.862, 5.513], [0.0, 0.0, 5.513], [0.0, 3.931, 5.513], [0.0, 7.862, 5.513], [-7.862, 5.915, 6.94], [-7.874, 9.799, 6.965], [-3.929, 5.897, 7.002], [-3.901, 9.821, 6.953], [0.009, 1.99, 6.968], [-0.0, 5.877, 6.942], [-3.947, 1.97, 6.951], [-5.867, 9.831, 8.344], [-1.993, 1.945, 8.361], [-9.797, 6.009, 8.387], [-5.942, 5.926, 8.4], [1.934, 5.797, 8.393], [-1.919, 5.89, 8.41], [-5.884, 1.968, 8.418], [-9.806, 4.002, 9.566], [1.88, 7.78, 9.602], [-2.002, 3.918, 9.754], [-5.831, 7.872, 9.756], [-5.983, 3.941, 9.832], [-1.85, 7.891, 9.878], [-9.82, 7.862, 9.942], [3.906, 7.842, 10.736], [-3.947, 4.592, 10.978], [-3.887, 7.185, 10.991], [-7.714, 7.997, 11.173], [-0.127, 3.779, 11.179], [-8.321, 3.655, 11.356], [0.322, 8.048, 11.389], [-6.02, 2.104, 11.587], [-6.923, 10.162, 12.281], [-0.909, 1.6, 12.291], [-4.187, 3.099, 13.05], [-3.672, 8.635, 13.079], [-9.68, 5.163, 13.101], [1.895, 6.584, 13.119], [-6.914, 6.773, 13.181], [-0.929, 5.0, 13.189], [-2.866, 1.007, 13.896], [-4.945, 10.731, 13.908], [0.347, 2.907, 14.061], [-8.153, 8.877, 14.098], [-5.581, 4.918, 14.163], [-2.246, 6.866, 14.19], [-11.755, 3.937, 14.47], [-1.958, 9.809, 14.829], [-2.606, 3.946, 14.932], [-5.266, 7.822, 14.942], [0.599, 5.82, 15.071], [-8.426, 5.914, 15.075], [-1.316, 2.011, 15.776], [-0.63, 7.949, 15.792], [-6.574, 9.946, 15.79], [-7.23, 3.928, 15.785], [-9.823, 7.884, 15.828], [-3.946, 5.943, 15.846], [1.765, 7.751, 16.282], [-10.742, 5.73, 16.327], [-4.177, 9.692, 16.316], [-4.838, 3.796, 16.372], [-7.43, 7.809, 16.43], [-1.572, 5.799, 16.446], [-3.51, 1.908, 17.299], [-6.164, 5.821, 17.303], [-0.262, 3.839, 17.312], [-2.879, 7.812, 17.313], [-9.401, 3.875, 17.311], [-8.795, 9.781, 17.323], [-9.116, 6.817, 18.172], [-3.229, 4.842, 18.185], [-0.608, 0.916, 18.156], [-5.799, 8.821, 18.162], [-6.509, 2.873, 18.151], [0.102, 6.853, 18.165], [-7.768, 4.802, 19.123], [-1.876, 2.835, 19.127], [-7.119, 10.708, 19.108], [-4.499, 6.773, 19.113], [-1.218, 8.735, 19.11], [1.398, 4.804, 19.116], [-10.17, 4.976, 19.636], [-4.282, 3.005, 19.638], [2.278, 6.94, 19.649], [-6.891, 6.949, 19.621], [-3.615, 8.904, 19.646], [-0.993, 4.981, 19.622], [-8.841, 2.953, 20.594], [-2.943, 0.988, 20.597], [-8.178, 8.855, 20.593], [-5.562, 4.924, 20.593], [-2.284, 6.886, 20.594], [0.335, 2.956, 20.594], [-8.507, 5.906, 21.438], [-2.612, 3.939, 21.438], [-11.783, 3.94, 21.442], [-5.24, 7.868, 21.441], [-5.891, 1.971, 21.443], [0.657, 5.901, 21.443], [-7.225, 3.994, 22.398], [-1.324, 2.03, 22.4], [-6.568, 9.892, 22.402], [-3.947, 5.96, 22.398], [-0.67, 7.924, 22.401], [1.952, 3.997, 22.398], [-10.717, 5.787, 22.916], [-4.824, 3.821, 22.914], [1.729, 7.75, 22.918], [-7.445, 7.752, 22.917], [-4.173, 9.717, 22.919], [-1.548, 5.785, 22.917], [-9.436, 3.877, 23.88], [-3.534, 1.911, 23.868], [-8.773, 9.774, 23.878], [-6.161, 5.84, 23.872], [-2.88, 7.807, 23.867], [-0.255, 3.877, 23.872], [-9.106, 6.825, 24.721], [-3.207, 4.856, 24.72], [-0.584, 0.927, 24.723], [-5.836, 8.788, 24.723], [-6.485, 2.897, 24.721], [0.072, 6.82, 24.722], [-7.78, 4.808, 25.681], [-1.868, 2.839, 25.675], [-7.114, 10.703, 25.695], [-4.499, 6.769, 25.669], [-1.215, 8.734, 25.674], [1.406, 4.802, 25.688], [-10.172, 4.986, 26.214], [-4.274, 3.008, 26.188], [2.286, 6.944, 26.205], [-6.899, 6.94, 26.202], [-3.62, 8.91, 26.182], [-0.99, 4.974, 26.198], [-8.829, 2.962, 27.152], [-2.924, 1.0, 27.157], [-8.17, 8.848, 27.167], [-5.576, 4.913, 27.139], [-2.287, 6.883, 27.124], [0.329, 2.959, 27.184]]}, "structure_relaxed_in_r2scan": {"lattice_angstrom": [[3.93, 7.861, 0.0], [-11.791, 3.931, 0.0], [-3.292, -3.02, 45.104]], "species": ["Ti", "Ti", "Ti", "Ti", "Ti", "Ti", "Si", "Si", "Si", "Si", "Si", "Si", "Si", "Si", "Si", "Si", "Si", "Si", "Ti", "Ti", "Ti", "Ti", "Ti", "Ti", "Ti", "Ti", "Ti", "Ti", "Ti", "Ti", "P", "P", "P", "P", "P", "P", "P", "As", "Ga", "Ga", "Ti", "Ga", "Ga", "Ga", "Ga", "Ga", "As", "As", "As", "As", "As", "As", "As", "Ga", "Ga", "Ga", "Ga", "Ga", "Ga", "Ga", "P", "P", "P", "P", "P", "P", "P", "Ga", "Ga", "Ga", "Ga", "Ga", "Ga", "Ga", "As", "As", "As", "As", "As", "As", "As", "Ga", "Ga", "Ga", "Ga", "Ga", "Ga", "Ga", "P", "P", "P", "P", "P", "P", "P", "Ga", "Ga", "Ga", "Ga", "Ga", "Ga", "Ga", "As", "As", "As", "As", "As", "As", "As", "Ga", "Ga", "Ga", "Ga", "Ga", "Ga", "Ga", "P", "P", "P", "P", "P", "P", "P", "Ga", "Ga", "Ga", "Ga", "Ga", "Ga", "Ga", "As", "As", "As", "As", "As", "As", "As", "Ga", "Ga", "Ga", "Ga", "Ga", "Ga", "Ga", "P", "P", "P", "P", "P", "P", "P", "Ga", "Ga", "Ga", "Ga", "Ga", "Ga", "Ga", "Ti", "As", "As", "As", "As", "As", "As", "As", "As", "Ti", "Ti", "Ti", "Ti", "Ti", "Ti", "Ti", "Ti", "Ti", "Ti", "Ti", "Ti", "Si", "Si", "Si", "Si", "Si", "Si", "Si", "Si", "Si", "Si", "Si", "Si", "Ti", "Ti", "Ti", "Ti", "Ti", "Ti", "Ti", "Ti", "Ti", "Ti", "Ti", "Ti", "Si", "Si", "Si", "Si", "Si", "Si", "Si", "Si", "Si", "Si", "Si", "Si", "Ti", "Ti", "Ti", "Ti", "Ti", "Ti", "Ti", "Ti", "Ti", "Ti", "Ti", "Ti", "Si", "Si", "Si", "Si", "Si", "Si", "Si", "Si", "Si", "Si", "Si", "Si", "Ti", "Ti", "Ti", "Ti", "Ti", "Ti", "Ti", "Ti", "Ti", "Ti", "Ti", "Ti", "Si", "Si", "Si", "Si", "Si", "Si", "Si", "Si", "Si", "Si", "Si", "Si", "Ti", "Ti", "Ti", "Ti", "Ti", "Ti"], "cartesian_positions_angstrom": [[-5.866, 3.046, -17.186], [0.647, 6.968, -17.158], [0.047, 1.081, -17.144], [-2.614, 4.999, -17.157], [-5.232, 8.949, -17.132], [-8.5, 6.993, -17.132], [-1.299, 3.09, -16.202], [-7.187, 5.064, -16.204], [-0.705, 8.98, -16.196], [-6.537, 10.955, -16.185], [-3.939, 7.032, -16.163], [1.944, 5.076, -16.163], [-2.216, 0.949, -15.689], [-1.579, 6.813, -15.66], [-4.809, 4.865, -15.634], [1.07, 2.922, -15.614], [-8.015, 2.915, -15.615], [-7.478, 8.832, -15.572], [-3.481, 2.971, -14.798], [-6.143, 6.931, -14.768], [-9.344, 4.973, -14.73], [3.07, 6.971, -14.669], [-0.271, 4.938, -14.659], [-2.92, 8.802, -14.522], [-5.779, 9.912, -13.949], [-0.026, 7.88, -13.921], [-0.636, 1.947, -13.898], [-3.234, 5.876, -13.818], [-9.265, 7.865, -13.775], [-6.419, 3.992, -13.774], [-5.097, 2.086, -13.194], [1.438, 5.988, -13.128], [-7.772, 6.021, -13.181], [-10.856, 3.972, -13.054], [-1.927, 3.889, -12.985], [-4.81, 7.916, -12.964], [-1.998, 7.394, -12.378], [1.953, 8.161, -12.259], [-4.199, 3.947, -11.843], [0.526, 3.773, -11.671], [-5.834, 6.095, -11.728], [-7.543, 3.738, -11.438], [-8.428, 7.739, -11.228], [-11.726, 3.89, -10.875], [-0.138, 7.872, -10.929], [-3.687, 7.899, -10.832], [0.015, 5.692, -9.878], [-7.86, 5.782, -9.788], [-3.955, 2.178, -9.848], [0.033, 2.074, -9.749], [-4.053, 5.771, -9.71], [-7.854, 9.664, -9.718], [-3.922, 9.932, -9.642], [-1.986, 1.991, -8.356], [-1.926, 5.827, -8.36], [1.925, 5.885, -8.323], [-5.836, 2.018, -8.279], [-9.854, 5.886, -8.274], [-5.92, 9.81, -8.256], [-5.957, 5.919, -8.223], [-9.828, 3.924, -6.94], [1.976, 3.931, -6.949], [-5.901, 3.944, -6.912], [-5.901, 7.873, -6.913], [1.95, 7.87, -6.991], [-1.974, 3.919, -6.953], [-1.953, 7.844, -7.006], [-7.861, 3.931, -5.61], [-7.861, 7.862, -5.61], [-3.93, 3.931, -5.61], [-3.93, 7.862, -5.61], [0.0, 0.0, -5.61], [0.0, 3.931, -5.61], [0.0, 7.862, -5.61], [-7.861, 5.896, -4.171], [-7.861, 9.827, -4.171], [-3.93, 5.896, -4.171], [-3.93, 9.827, -4.171], [0.0, 1.965, -4.171], [0.0, 5.896, -4.171], [-3.93, 1.965, -4.171], [-9.826, 5.896, -2.731], [1.965, 5.896, -2.731], [-5.896, 5.896, -2.731], [-5.896, 9.827, -2.731], [-1.965, 1.965, -2.731], [-1.965, 5.896, -2.731], [-1.965, 9.827, -2.731], [-9.826, 3.931, -1.39], [1.965, 3.931, -1.39], [-5.896, 3.931, -1.39], [-5.896, 7.862, -1.39], [1.965, 7.862, -1.39], [-1.965, 3.931, -1.39], [-1.965, 7.862, -1.39], [-7.861, 3.931, -0.048], [-7.861, 7.862, -0.048], [-3.93, 3.931, -0.048], [-3.93, 7.862, -0.048], [0.0, 0.0, -0.048], [0.0, 3.931, -0.048], [0.0, 7.862, -0.048], [-7.861, 5.896, 1.39], [-7.861, 9.827, 1.39], [-3.93, 5.896, 1.39], [-3.93, 9.827, 1.39], [0.0, 1.965, 1.39], [0.0, 5.896, 1.39], [-3.93, 1.965, 1.39], [-9.826, 5.896, 2.83], [1.965, 5.896, 2.83], [-5.896, 5.896, 2.83], [-5.896, 9.827, 2.83], [-1.965, 1.965, 2.83], [-1.965, 5.896, 2.83], [-1.965, 9.827, 2.83], [-9.826, 3.931, 4.172], [1.965, 3.931, 4.172], [-5.896, 3.931, 4.172], [-5.896, 7.862, 4.172], [1.965, 7.862, 4.172], [-1.965, 3.931, 4.172], [-1.965, 7.862, 4.172], [-7.861, 3.931, 5.513], [-7.861, 7.862, 5.513], [-3.93, 3.931, 5.513], [-3.93, 7.862, 5.513], [0.0, 0.0, 5.513], [0.0, 3.931, 5.513], [0.0, 7.862, 5.513], [-7.866, 5.914, 6.933], [-7.875, 9.802, 6.966], [-3.933, 5.897, 6.998], [-3.9, 9.822, 6.942], [0.012, 1.989, 6.969], [0.003, 5.879, 6.935], [-3.94, 1.968, 6.933], [-5.866, 9.817, 8.349], [-1.992, 1.963, 8.364], [-9.792, 6.009, 8.404], [-5.95, 5.902, 8.409], [1.93, 5.792, 8.408], [-1.917, 5.909, 8.41], [-5.876, 1.951, 8.404], [-9.79, 3.992, 9.563], [1.88, 7.791, 9.594], [-1.996, 3.935, 9.739], [-5.834, 7.861, 9.745], [-5.946, 3.9, 9.805], [-1.845, 7.906, 9.858], [-9.816, 7.861, 9.956], [3.912, 7.849, 10.717], [-3.942, 4.596, 10.997], [-3.877, 7.201, 11.006], [-7.702, 8.016, 11.182], [-0.137, 3.783, 11.18], [-8.325, 3.664, 11.389], [0.357, 8.095, 11.422], [-6.026, 2.126, 11.624], [-6.948, 10.181, 12.283], [-0.877, 1.611, 12.279], [-4.189, 3.094, 13.044], [-3.683, 8.649, 13.072], [-9.712, 5.166, 13.087], [1.941, 6.571, 13.104], [-6.927, 6.76, 13.16], [-0.937, 5.028, 13.165], [-2.809, 1.016, 13.916], [-5.005, 10.727, 13.931], [0.317, 2.92, 14.107], [-8.117, 8.876, 14.148], [-5.572, 4.929, 14.165], [-2.262, 6.875, 14.204], [-11.75, 3.94, 14.512], [-1.977, 9.813, 14.824], [-2.608, 3.945, 14.937], [-5.28, 7.838, 14.944], [0.583, 5.829, 15.048], [-8.44, 5.939, 15.06], [-1.325, 2.004, 15.814], [-0.619, 7.952, 15.794], [-6.571, 9.946, 15.846], [-7.238, 3.94, 15.79], [-9.831, 7.891, 15.851], [-3.954, 5.936, 15.856], [1.777, 7.727, 16.294], [-10.727, 5.72, 16.343], [-4.163, 9.684, 16.332], [-4.83, 3.778, 16.373], [-7.423, 7.784, 16.448], [-1.569, 5.785, 16.441], [-3.505, 1.896, 17.33], [-6.144, 5.812, 17.332], [-0.262, 3.83, 17.336], [-2.882, 7.79, 17.323], [-9.391, 3.863, 17.352], [-8.788, 9.762, 17.358], [-9.107, 6.809, 18.168], [-3.221, 4.827, 18.174], [-0.593, 0.899, 18.155], [-5.796, 8.802, 18.161], [-6.497, 2.87, 18.142], [0.096, 6.834, 18.154], [-7.759, 4.796, 19.135], [-1.868, 2.819, 19.14], [-7.112, 10.694, 19.133], [-4.489, 6.759, 19.131], [-1.216, 8.723, 19.116], [1.396, 4.79, 19.131], [-10.177, 4.987, 19.633], [-4.289, 3.013, 19.629], [2.267, 6.948, 19.637], [-6.897, 6.956, 19.622], [-3.622, 8.916, 19.631], [-1.005, 4.988, 19.621], [-8.842, 2.97, 20.6], [-2.952, 1.0, 20.601], [-8.19, 8.865, 20.603], [-5.564, 4.935, 20.599], [-2.29, 6.9, 20.603], [0.328, 2.966, 20.604], [-8.514, 5.919, 21.427], [-2.62, 3.95, 21.423], [-11.79, 3.955, 21.426], [-5.244, 7.882, 21.427], [-5.896, 1.983, 21.427], [0.652, 5.914, 21.43], [-7.23, 4.005, 22.396], [-1.334, 2.041, 22.4], [-6.575, 9.904, 22.398], [-3.955, 5.968, 22.395], [-0.678, 7.934, 22.398], [1.941, 4.006, 22.399], [-10.709, 5.773, 22.897], [-4.817, 3.805, 22.895], [1.737, 7.738, 22.895], [-7.438, 7.74, 22.898], [-4.162, 9.704, 22.895], [-1.541, 5.769, 22.896], [-9.427, 3.863, 23.874], [-3.529, 1.893, 23.867], [-8.77, 9.759, 23.872], [-6.154, 5.825, 23.866], [-2.874, 7.791, 23.858], [-0.249, 3.864, 23.869], [-9.098, 6.807, 24.691], [-3.202, 4.839, 24.688], [-0.578, 0.913, 24.693], [-5.824, 8.776, 24.694], [-6.48, 2.879, 24.693], [0.076, 6.804, 24.687], [-7.768, 4.794, 25.668], [-1.864, 2.825, 25.663], [-7.105, 10.689, 25.672], [-4.488, 6.753, 25.649], [-1.209, 8.714, 25.658], [1.414, 4.791, 25.668], [-10.176, 4.992, 26.179], [-4.285, 3.015, 26.155], [2.276, 6.957, 26.167], [-6.902, 6.95, 26.161], [-3.622, 8.917, 26.149], [-1.001, 4.984, 26.17], [-8.834, 2.966, 27.137], [-2.942, 1.011, 27.148], [-8.177, 8.867, 27.138], [-5.573, 4.931, 27.126], [-2.296, 6.893, 27.124], [0.328, 2.98, 27.152]]}}], "notes_on_the_results": {"notes": ["in cells 1, 2 and 3 the two interfaces together are rich in the semiconductor's anions, as the search could choose among a face's endings and add atoms; a real contact with fewer to draw on could have another barrier", "in 1 of its 3 cells the two crystals have mixed, so the interface isn't abrupt: the barrier there is that of the mixed layer found, and not of the contact's own crystal and face, and the interface energy includes the heat of that reaction, as far as this thin cell and short search let it go", "the search could add or remove atoms at the chemical potentials given, as if from a reservoir, and the interface energy includes what that gained; had the two crystals been their only source, with pure elements left over or the alloy's proportions shifted, the same cells would give 1.81 J/m², or less if those elements reacted in turn", "along (001) this ordered alloy is a stack of pure planes, and the search tried only three of each face's four endings, so which parent compound's layer meets the contact, and a surplus of up to a plane, may come from that limit or from only a slight preference"]}, "run_times": ["structure search with the learned potential PET-MAD, 4 runs (169 to 269 atoms): 826 to 1,365 s each on 16 vCPUs (AMD EPYC).", "r²SCAN relaxation in our DFT code (169 atoms): 216 s on 16 vCPUs (AMD EPYC).", "r²SCAN single point in our DFT code (169 atoms): 454 s on 60 vCPUs (Intel Xeon).", "r²SCAN relaxation in our DFT code, 2 runs (226 to 269 atoms): 340 to 370 s each on 60 vCPUs (Intel Xeon).", "r²SCAN single point in our DFT code, 2 runs (226 to 269 atoms): 288 to 305 s each on 60 vCPUs (AMD EPYC, Intel Xeon)."]}